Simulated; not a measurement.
{"formula": "PtOF2", "space_group": "Pca2_1", "property": "point defect", "of": {"defect": "interstitial F"}, "method": {"name": "HSE06 supercell at one k-point, with the atoms held where r²SCAN+rVV10 left them after a search in PBEsol, and corrected for its size", "program": "VASP 6.6.1, with our DFT code for the band gap and the permittivities, and pydefect 0.10.1 for the correction"}, "notes": ["Charges from +1 to −1 were calculated, in a supercell of 64 atoms whose images lie 9.8 Å apart. There, at one mean-value k-point, away from Γ, VASP relaxed nine defect structures with PBEsol, and then, with r²SCAN+rVV10, the best at each charge that the defect held. A relaxation stops, often at its first step in the second functional, once it is predicted to gain under 4 meV more in the first or 8 meV in the second, and that gain is counted. One that runs out of steps may have up to 50 meV left. The size correction (after Kumagai and Oba) uses a static permittivity of 4.4 to 8.6 by axis.", "Each charge's spin was chosen at a k-point that splits degenerate levels, and in PBEsol unless another came close there, so a higher one may be the true one. Only its likeliest places were calculated, so a lower one may have been missed. Only the nearest neighbours are listed, so longer bonds may be left out.", "The remaining notes are on the crystal's structure and ground state.", "With spin–orbit coupling a gap in r²SCAN+rVV10 is usually too narrow, so it needn't be nearer the real one than the gap without."], "caution": "Some of these results are doubtful; see the notes after them.", "structure": {"cell": {"a": 4.895, "b": 7.478, "c": 4.938}, "sites": [["Pt", "4a", 0.007, 0.1625, 0], ["O", "4a", 0.1461, 0.0721, 0.3508], ["F", "4a", 0.1541, 0.3816, 0.1218], ["F", "4a", 0.1644, 0.7339, 0.1675]], "relaxed_in": "r²SCAN+rVV10", "starting_structure": "a calculated one from the Open Quantum Materials Database"}, "values": {"host_band_gap_eV": 2.42, "stable_charges": [1, 0, -1], "transition_levels": [{"charges": "+1/0", "above_valence_band_eV": 0.15, "below_conduction_band_eV": 2.26}, {"charges": "0/-1", "above_valence_band_eV": 2.37, "below_conduction_band_eV": 0.05}]}, "ground_state": {"method": "r²SCAN+rVV10", "program": "our DFT code", "energy_above_hull_meV_per_atom": 40, "magnetic_order": "none"}, "notes_on_the_results": {"notes": ["VASP then ran HSE06 on four of the defect's structures and on the perfect cell, with the atoms held. Those are the states that were stable in r²SCAN or might become so, and the hybrid hasn't tested any other charge. The valence-band top is the perfect cell's highest level, moved by r²SCAN's step from its k-point to the true top, and the gap of 2.4 eV is HSE06's by our DFT code. These values leave out spin–orbit coupling, which narrows the ground state's gap by 0.18 eV.", "As the Fermi level rises through the gap, the defect's charge goes from +1 to 0, then −1. (+1/0) lies 0.15 eV above the valence-band top and 2.26 eV below the conduction-band bottom. (0/−1) lies 2.37 eV above the valence-band top and 0.05 eV below the conduction-band bottom.", "Counting from the valence-band top, the study from r²SCAN+rVV10's energies, in the same gap, has (+1/0) at 0.55 eV; (0/−1) at 2.07 eV.", "At a charge of −1, it has 1 Pt at 1.90 Å and 3 F at 2.11 to 2.23 Å, and one F atom has moved 0.9 Å away from it. At a charge of 0, with one unpaired electron and 76% of the atoms' spin on one F, it has 4 F at 1.93 to 2.32 Å. At a charge of +1, it has 2 F at 1.69 to 1.77 Å.", "At a charge of +1, HSE06 leaves a force of 1.3 eV/Å, net of any in the perfect cell, on an atom, so that state might gain up to some tenths of an eV by relaxing.", "The level (0/−1) lies so near the conduction-band bottom that the charge −1 may not be stable. In such a compound of Pt, HSE06's gap may be too wide as well as too narrow, and the levels' depths err with it.", "The remaining notes are on the crystal's structure and ground state.", "In our tests on compounds of Rh, Ir, Pd, Pt or Au with oxygen or a halogen, so narrow a gap in r²SCAN+rVV10 was typically 45 to 65% narrower than HSE06's, which may itself be too wide."], "on_the_method": {"known_error": "This sort of defect wasn't checked systematically, but donors' levels deeper than 0.1 eV were 0.3 eV from measured ones on average, and anion vacancies' 0.5 eV."}}, "run_times": {"this_property": ["Our DFT code, r²SCAN single point, 2 runs (16 atoms): 10 s (75 k-points) and 19 s (216 k-points) on 4 vCPUs (AMD EPYC).", "Our DFT code, r²SCAN single point with band energies (16 atoms, 75 k-points, bands at 95 k-points): 14 s on 16 vCPUs (AMD EPYC).", "Our DFT code, r²SCAN single point with band energies (16 atoms, 75 k-points, bands at 28 k-points): 15 s on 4 vCPUs (AMD EPYC).", "Our DFT code, HSE06 single point with band energies (16 atoms, 96 k-points, bands at 1 k-point): 93 s on 16 vCPUs (AMD EPYC).", "Our DFT code, r²SCAN single point with band energies (16 atoms, 96 k-points, bands at 4 k-points): 16 s on 4 vCPUs (AMD EPYC).", "Our DFT code, r²SCAN DFPT Γ-point phonons, permittivity and Born charges with their ground state (16 atoms, 150 k-points, further k-points of its own for the field's response): 90 s on 16 vCPUs (AMD EPYC).", "pydefect, finite-size charge corrections, 18 runs: 2 to 4 s each on 4 vCPUs, summing to 48 s.", "Its runs, timed or not, include those on the perfect crystal, and the semilocal search for the defect's structures."]}}